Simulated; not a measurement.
{"formula": "La2Mo2O7", "space_group": "I4_1/a", "property": "relaxed structure and formation energy", "method": {"name": "r²SCAN+U (U = 2.7 eV on Mo)", "program": "our DFT code", "known_error": "On oxides and halides with a U in our tests, it missed measured formation enthalpies by 0.03 eV per atom and volumes by 1% on average. Its competing phases and elements may have used one too. Put on one zero, their energies agreed within 0.13 meV per atom in nine of ten, but about one magnetic run in fifty ended in another state."}, "notes": ["A learned potential took the relaxation's first steps, and DFT finished it. No distortion of lower symmetry was looked for, except any that an order of spins or orbitals brings, so the crystal may be unstable against one.", "The hull is built from a list of measured and predicted phases of these elements, in the same method. Most of those were relaxed by a learned potential and then loosely by DFT, which in a few left the potential's cell as it was.", "The energies of the metals with a U, and of O₂, F₂ and Cl₂, each have a shift that is fitted to measured formation enthalpies.", "A label such as O1 counts that element's sites, in the structure's order.", "The formation energy is relative to double hcp La, Mo's fitted energy and O₂'s fitted energy.", "In r²SCAN+U, our DFT code puts Mo₂O₃, of which our lists have no measured sample, 0.2 eV per Mo below a mixture of Mo and MoO₂, with the metal at its fitted energy. VASP, whose U acts on other orbitals, puts it 0.1 eV above. So the energy of a reaction in which trivalent Mo changes its valence is unsure by a few tenths of an eV per Mo, which can bear on the energy above the hull. The U also works against Mo–Mo bonds, and removes the pairs of MoO₂'s measured structure.", "The gap in r²SCAN+U may be too narrow, but a U on Mo or W can also open a gap in a crystal that is really a metal.", "r²SCAN+U can choose the wrong magnetic order, or give one to a crystal that really has none.", "With a U, an order of the d orbitals can distort a crystal far more than it really does."], "caution": "Some of these results are doubtful; see the notes after them.", "structure": {"origin_choice": 2, "cell": {"a": 7.515, "c": 10.624}, "sites": [["La", "8c", 0, 0, 0], ["Mo", "8d", 0, 0, 0.5], ["O", "4a", 0, 0.25, 0.125], ["O", "8e", 0, 0.25, 0.4219], ["O", "16f", 0.204, 0.0441, 0.6319]], "relaxed_in": "r²SCAN+U (U = 2.7 eV on Mo)", "before_relaxation": {"source": "a calculated one from the Alexandria database", "space_group": "Fd-3m", "origin_choice": 2, "cell": {"a": 10.715}, "sites": [["La", "16c", 0, 0, 0], ["Mo", "16d", 0.5, 0.5, 0.5], ["O", "8a", 0.125, 0.125, 0.125], ["O", "48f", 0.4191, 0.125, 0.125]]}}, "values": {"formation_energy_eV_per_atom": -2.919, "energy_above_hull_meV_per_atom": 0, "band_gap_eV": 0.77, "gap_is_direct": false, "least_direct_gap_eV": 1.17, "density_g_per_cm3": 6.44, "volume_Å3_per_atom": 13.64, "magnetic_order": "ferromagnetic", "kind_of_order_is_decided_in_this_method": true, "net_moment_μB_per_formula_unit": 4.0, "dimensions_of_bonding": 3, "is_polar": false, "nearest_neighbours_Å": {"Mo–O": 2.02, "La–O": 2.3}, "neighbours": {"La": "8 O at 2.30 to 2.65 Å", "Mo": "6 O (2 at 2.02, 2 at 2.05 and 2 at 2.10 Å) [MoO₆ octahedron, angles 83 to 97°]", "O1": "4 La at 2.30 Å", "O2": "2 Mo at 2.05 Å (132° apart) and 2 La at 2.62 Å", "O3": "2 Mo at 2.02 and 2.10 Å (131° apart) and 2 La at 2.57 and 2.65 Å"}, "shortest_distances_of_other_pairs_Å": {"La–La": 3.76, "La–Mo": 3.76, "Mo–Mo": 3.76}, "lowest_mixture_of_other_formulas": [{"formula": "LaMoO3", "space_group": "Pnma", "share_of_atoms": 0.455, "formation_energy_eV_per_atom": -2.956, "structure_is_by_analogy": true}, {"formula": "La2MoO6", "space_group": "I4_1/acd", "share_of_atoms": 0.409, "formation_energy_eV_per_atom": -3.151, "structure_is_from": "the Materials Project"}, {"formula": "MoO2", "space_group": "P4_2/mnm", "share_of_atoms": 0.136, "formation_energy_eV_per_atom": -2.052, "structure_is_from": "the Materials Project"}], "energy_above_that_mixture_meV_per_atom": -7}, "measured": ["Measured on La2Mo2O7 (Pnnm): volume 13.05 Å³/atom (diffraction)."], "notes_on_the_results": {"notes": ["The crystal's relaxation began in space group Fd-3m with 22 atoms in the primitive cell, and didn't keep that symmetry.", "Through its 8 O, La shares edges with 6 La and 6 Mo. Through its 6 O, Mo shares edges with 6 La, and corners with 6 Mo (Mo–O–Mo 131 to 132°).", "Another structure of this formula, a measured one (COD 1005043) in space group Pnnm, lies 69 meV per atom above the crystal.", "The gap depends on the magnetic order: on the k-points of the final runs in r²SCAN+U, an order with opposed spins at +16.7 meV per Mo has a gap about 0.3 eV wider than the given order's.", "Occupations of the d shells' natural orbitals, out of 1 for each spin, with U = 2.7 eV on Mo: Mo, majority 0.98, 0.96, 0.38, 0.35, 0.32 and minority 0.32, 0.30, 0.19, 0.14, 0.12.", "The electrons with a U may settle in several states, and this is the lowest that a search found in this cell. The orbitals with a U have less symmetry than the starting structure, and the atoms were free to follow.", "The band gap is indirect, from a point near k = (0.64, 0.22, 0.05) to Γ. Both edges of the gap belong to the majority spin. The least direct gap within one spin lies at a point near k = (0.43, 0.09, 0). Here k is in the reciprocal axes of the conventional cell."]}, "run_times": {"relaxation_and_ground_state": ["The learned potential PET-MAD, first guess at the structure, which DFT may not use (22 atoms): 11 s on 4 vCPUs (AMD EPYC).", "Our DFT code, r²SCAN+U single point, 2 runs (22 atoms, 3×3×3 k-mesh, spin-polarised): 21 to 23 s each on 4 vCPUs (AMD EPYC).", "Our DFT code, r²SCAN+U search for the lowest filling of the orbitals, 3 runs (22 atoms, 2×2×2 k-mesh, spin-polarised, light settings): 19 s to 5.9 min each on 4 vCPUs (AMD EPYC), summing to 8.0 min.", "Our DFT code, r²SCAN+U single point, 8 runs (22 atoms): from 12 s (16 k-points, spin-polarised, light settings) to 24 s (4×4×4 k-mesh, spin-polarised, light settings) on 4 vCPUs (AMD EPYC), summing to 2.2 min.", "Our DFT code, r²SCAN+U single point, 8 runs (spin-polarised): from 11 s (22 atoms, 4×4×4 k-mesh, light settings) to 36 s (44 atoms, 32 k-points, light settings) on 16 vCPUs (AMD EPYC), summing to 2.9 min.", "Our DFT code, r²SCAN+U relaxation, 9 runs (spin-polarised): from 15 s (22 atoms, 4×4×4 k-mesh, 2 steps) to 1.9 min (44 atoms, 18 k-points, 7 steps) on 16 vCPUs (AMD EPYC), summing to 6.8 min.", "Our DFT code, r²SCAN+U single point with band energies, 3 runs (22 atoms, 128 k-points, spin-polarised): from 18 s (bands at 30 k-points) to 26 s (bands at 76 k-points) on 16 vCPUs (AMD EPYC), summing to 63 s.", "Together these used 3.6 vCPU-hours."]}}